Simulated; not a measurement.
{"formula": "Rb2GaWF6", "space_group": "Fm-3m", "property": "refractive index and optical absorption", "method": {"name": "r²SCAN+U by independent particles, moved to HSE06's gap, without excitons, local fields, phonons or spin–orbit coupling", "program": "dft", "known_error": "We have no test on magnets, and in our tests on 54 other crystals with direct gaps over 1.2 eV, it missed the refractive index measured below the gap by 3% on average."}, "notes": ["In a magnet one shift for all transitions is crude, and those within an ion's own shell, which colour many such crystals, are missing. Its magnetic order, with its orbitals, has less symmetry than the given structure, and so adds to any difference between polarisations. Domains, or warmth, would average that part out. If p, d or f levels of W form a band edge, spin–orbit coupling mixes them, which can brighten a weak or forbidden transition, though not one that parity forbids, and can shrink the spread between polarisations.", "Spin–orbit coupling, which is left out, may change the gap and this spectrum.", "The onsets share the error of HSE06's gap. In our one test on a magnet of a 4d or 5d metal HSE06's gap was about 2 eV wider than the measured one, and in 44 magnetic insulators of 3d metals it missed by 0.7 eV on average.", "The remaining notes are on the crystal's structure and ground state.", "The gap in r²SCAN+U may be too narrow, but a U on Mo or W can also open a gap in a crystal that is really a metal.", "The magnetic orders were compared without spin–orbit coupling, which is strong on W, and can change which is lowest.", "r²SCAN+U can choose the wrong magnetic order, or give one to a crystal that really has none."], "caution": "Some of these results are doubtful; see the notes after them.", "structure": {"cell": {"a": 9.032}, "sites": [["Rb", "8c", 0.25, 0.25, 0.25], ["Ga", "4a", 0, 0, 0], ["W", "4b", 0.5, 0.5, 0.5], ["F", "24e", 0.2705, 0, 0]], "relaxed_in": "r²SCAN+U (U = 3 eV on W)", "starting_structure": "a calculated one from the Alexandria database"}, "values": {"refractive_index_at_long_wavelengths": 1.68, "electronic_permittivity": 2.82, "refractive_index_at_589_nm": 1.73, "abbe_number": 18, "onset_of_direct_absorption_at_1_per_μm_eV": 3.5, "onset_above_band_gap_eV": 0.06, "onset_of_direct_absorption_at_10_per_μm_eV": 4.31, "direct_absorption_at_589_nm_per_μm": 0, "efficiency_of_an_ideal_solar_cell_0.5_μm_thick_by_direct_absorption_percent": 0.9}, "ground_state": {"method": "r²SCAN+U", "program": "dft", "energy_above_hull_meV_per_atom": 260, "magnetic_order": "antiferromagnetic", "kind_of_order_is_decided_in_this_method": false}, "notes_on_the_results": {"notes": ["Every transition is moved down by 0.35 eV, which makes the least direct gap 3.47 eV, as in HSE06. The band gap in HSE06 is 3.44 eV, and without phonons nothing is absorbed between the two.", "The transition across r²SCAN+U's least direct gap is weak: its Kane energy 2|p|²/m is 0.08 eV, as a mean over polarisations. That is summed over the 2 transitions within about 0.03 eV of the lowest. The first transition at that point whose mean Kane energy is 1 eV or more lies 1.09 eV higher.", "Some polarisation reaches 1 per μm at 3.49 eV, and at 3.64 eV all of them do, a spread of 0.16 eV. In between, the strongest absorption falls back to 1.5 per μm, at 3.64 eV.", "Up to 10 eV, the mean ε₂, smoothed by 0.1 eV, has peaks of 3.0 at 4.6 eV, 4.2 at 5.1 eV, 1.8 at 8.0 eV and 3.1 at 9.4 eV.", "The order of its spins splits polarisations that the given structure makes alike, so the spread of the onsets is unsure, and the birefringence may owe something to that order.", "The remaining notes are on the crystal's structure and ground state.", "The lowest calculated mixture of competing phases rests on the fitted energy of W, with which that metal's compounds are usually off by 0.1 eV for each of its atoms, and seldom by over 0.3. Alloys and other metal-rich compounds of W are left out in r²SCAN+U, and one of them might lower the mixture.", "The magnetic order is undecided, since the lowest states are too close to rank with confidence.", "The gap depends on the order: in r²SCAN+U and on the same k-points, another state, with a net moment of 3.0 μB per formula unit, has a gap that is 0.10 eV narrower."]}, "run_times": {"this_property": ["HSE06 single point with band energies (20 atoms, 16 k-points, bands at 6 k-points, spin-polarised): 58 s on 16 vCPUs (Intel Xeon).", "PBEsol+U single point (20 atoms, 16 k-points, spin-polarised): 10 s on 4 vCPUs (Intel Xeon).", "HSE06 single point (20 atoms, 16 k-points, spin-polarised): 21 s on 16 vCPUs (Intel Xeon).", "r²SCAN+U single point with independent-particle optics (20 atoms, 108 k-points, 170 bands, k·p interpolation between the k-points, spin-polarised): 54 s on 16 vCPUs (Intel Xeon).", "r²SCAN+U single point with independent-particle optics (20 atoms, 108 k-points, 1 k-point for the optics, 50 empty bands, spin-polarised): 29 s on 16 vCPUs (Intel Xeon).", "Together these used 44 vCPU-minutes."]}}